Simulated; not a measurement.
{"formula": "Na5Tb4Si4O16F", "space_group": "I-4", "property": "large polarons", "method": {"name": "r²SCAN, by Fröhlich's model and Feynman's solution of it, from the band masses, the Born charges and the vibrations at Γ", "program": "our DFT code", "known_error": "In our tests on six simple semiconductors and halides, the electrons' coupling lay within 20% of the value that follows from measurements in five (listed by Devreese, arXiv:cond-mat/0004497) and was half of it in CuCl (whose measured phonon we took from memory), and holes, edges of d or f bands and compounds of Pb, Bi or Po weren't tested; none of those tests used our PAW files with 4f in the core."}, "notes": ["With 4f held in the core, the band edges are those of the other electrons, and the real crystal may have a 4f level between them.", "Masses are in electron masses, at the polar phonons' energy from each band edge, and α is the Fröhlich coupling. The model leaves out short-range forces, which can trap a carrier whatever its α.", "Here k is in the reciprocal vectors of the cell that is given.", "The remaining notes are on the crystal's structure and ground state.", "Tb is calculated as trivalent, with its 4f electrons held in the core, so their moment and levels are left out. Its PAW file is pslibrary's, regenerated with an added f projector that was set by agreement with VASP.", "Tb's filled 4f level can really lie above the anions' bands, and narrow the gap greatly.", "The gap in r²SCAN is usually too narrow, unless a real 4f level lies inside it."], "structure": {"cell": {"a": 11.59, "c": 5.411}, "sites": [["Na", "2a", 0, 0, 0], ["Na", "8g", 0.0891, 0.3945, 0.4889], ["Tb", "8g", 0.1157, 0.8177, 0.4761], ["Si", "8g", 0.1036, 0.2471, 0.9891], ["O", "8g", 0.0339, 0.208, 0.7416], ["O", "8g", 0.0486, 0.1853, 0.2313], ["O", "8g", 0.1092, 0.3869, 0.0191], ["O", "8g", 0.2032, 0.7644, 0.0657], ["F", "2b", 0, 0, 0.5]], "relaxed_in": "r²SCAN", "starting_structure": "a calculated one from the Materials Project"}, "values": {"electron_frohlich_coupling": 2.86, "electron_polaron_binding_meV": 167, "electron_polaron_mass_m_e": 0.94, "hole_frohlich_coupling": 10.8, "hole_polaron_binding_meV": null, "hole_polaron_mass_m_e": null, "mean_longitudinal_polar_phonon_meV": 56}, "ground_state": {"method": "r²SCAN", "program": "our DFT code", "energy_above_hull_meV_per_atom": 0, "magnetic_order_without_4f_moments": "none"}, "notes_on_the_results": {"notes": ["ε∞ is 2.97 and ε₀ is 11.4, and 1/ε∞ − 1/ε₀, as a mean over directions, is 0.247. The longitudinal polar modes that screen most lie between 31 and 127 meV. One mean stands for them only roughly.", "Electrons, at Γ: the conductivity mass is 0.52, and α uses ⟨√m⟩² = 0.51. Summed over the polar modes, α is 2.86, and with a mean phonon of 56 meV the length √(ħ/2mω) is 11.5 Å. The polaron is bound by 167 meV, and its mass is 0.94.", "Holes, at a point near k = (0, 0, 0.18): the conductivity mass is 8.7, and α uses ⟨√m⟩² = 7.5. Summed over the polar modes, α is 10.84, and with a mean phonon of 57 meV the length √(ħ/2mω) is 3.0 Å. The polaron is bound by 868 meV, and its mass is 1600. The polaron's binding and mass count as no value, since so strongly coupled a carrier may well trap itself and hop, which a large polaron's model doesn't describe. Many carriers would lie further from the edge than the band was followed, so the conductivity mass and the polaron's mass are rough.", "Each band within 0.12 eV of an edge is calculated out to 0.4 Å⁻¹ from it, and interpolated smoothly between the calculated directions. The conductivity mass is from the carriers' mean squared speed in those bands, by Boltzmann's weights. Their kT is set to two fifths of the phonons' energy, so that a parabolic band's current would be carried at that energy.", "For the coupling and the range of masses, a band is taken as a parabola in each direction, which understates α and the polaron's mass where it flattens further out. Where it doesn't reach the phonons' energy, the parabola is fitted where it comes nearest to that, and is rough. In the coupling, a split-off band counts by its Boltzmann factor at 300 K, or is left out if it's over 0.04 eV away and flat in some direction. A polaron's mass is the conductivity mass times the factor that Feynman's whole solution gives for the ellipsoid that best fits its band."]}, "run_times": {"this_property": ["Our DFT code, r²SCAN DFPT Γ-point phonons, permittivity and Born charges with their ground state (30 atoms, 24 k-points): 7.2 min on 16 vCPUs (AMD EPYC).", "Our DFT code, r²SCAN single point with band energies, 2 runs (30 atoms, 24 k-points): 18 s (bands at 49 k-points) and 27 s (bands at 98 k-points) on 16 vCPUs (AMD EPYC).", "Our DFT code, r²SCAN single point with band energies (30 atoms, 24 k-points, bands at 1 k-point): 23 s on 4 vCPUs (Intel Xeon).", "Together these used 2.2 vCPU-hours."]}}